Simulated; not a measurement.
{"formula": "CsTmCdTe3", "space_group": "Cmcm", "property": "relaxed structure and ground state", "method": {"name": "rVV10", "program": "VASP 6.6.1", "in_general": "The crystal is relaxed with density functional theory in VASP, a plane-wave PAW code, using rVV10, a nonlocal van der Waals functional, with spin. DFT starts from a learned potential's guess (PET-MAD or PET-OMat) where that lies near the starting structure, and from the starting structure too where the guess goes far. A few collinear magnetic orders are tried wherever a moment survives, and the relaxation keeps the starting symmetry unless such an order lowers it. All this is at 0 K, for perfectly ordered crystals, without zero-point energy, spin–orbit coupling or a Hubbard U. VASP gives the energies, forces and stresses, and our own optimiser moves the atoms and the cell, with the stress corrected for the finite cutoff.", "caveats": ["Tm's empty 4f level may really lie below the conduction band, and narrow the gap.", "Holding 4f in the core can leave false steps in formation energy against La and Lu, which keep it in the valence. We haven't measured them in rVV10. A frozen 4f shell overstates the lanthanides' contraction. In our r²SCAN tests against measured cells, insulators' volumes were typically 2% too large with Pr or Nd and 1 to 2% too small with Dy to Tm, against 0.5% too large with Y, La or Lu.", "Spin–orbit coupling, which is left out, may narrow this gap. In our tests on 257 tellurides, pooled over methods from PBE and r²SCAN to hybrids and G₀W₀, it took 0.2 eV off the gap in the median, and up to 0.6.", "Our PAW files hold the 4f electrons of Tm in the core, as those of a trivalent ion, so its 4f moments and levels are left out unless a method treats that shell by name."]}, "notes": ["Tm is calculated as trivalent, with its 4f electrons held in the core, so their moment and levels are left out."], "structure": {"cell": {"a": 4.519, "b": 16.717, "c": 11.852}, "sites": [["Cs", "4c", 0, 0.2508, 0.25], ["Tm", "4a", 0, 0, 0], ["Cd", "4c", 0, 0.5434, 0.25], ["Te", "4c", 0, 0.9349, 0.25], ["Te", "8f", 0, 0.374, 0.5417]], "relaxed_in": "rVV10", "starting_structure": "a measured one from the Crystallography Open Database", "before_relaxation": {"space_group": "Cmcm", "cell": {"a": 4.457, "b": 16.824, "c": 11.696}, "sites": [["Cs", "4c", 0, 0.2519, 0.25], ["Tm", "4a", 0, 0, 0], ["Cd", "4c", 0, 0.5409, 0.25], ["Te", "4c", 0, 0.9363, 0.25], ["Te", "8f", 0, 0.3774, 0.5439]]}}, "values": {"volume_Å3_per_atom": 37.3, "density_g_per_cm3": 5.91, "formation_energy_eV_per_atom": -1.046, "band_gap_eV": 1.42, "least_direct_gap_eV": 1.42, "magnetic_order_without_4f_moments": "none"}, "measured": ["Measured at an unlisted temperature: a = 4.457 Å, b = 16.824 Å and c = 11.696 Å (Liu et al., Inorganic Chemistry, 2008; COD 4304180). The relaxed volume is 2.1% larger. In the measured cell, the relaxed fractional coordinates put every atom within 0.07 Å of its measured place."], "notes_on_the_results": {"notes": ["Relaxed CsTmCdTe₃: space group Cmcm, 12 atoms in the primitive cell, 37.30 Å³ per atom, 5.91 g/cm³", "Neighbours: Cs has 8 Te (2 at 3.82, 4 at 3.94 and 2 at 4.02 Å). Tm has 6 Te (4 at 3.13 and 2 at 3.16 Å) [TmTe₆ octahedron, angles 85 to 95°]. Cd has 4 Te (2 at 2.83 and 2 at 2.90 Å) [CdTe₄ tetrahedron, angles 103 to 122°]. Te1 has 2 Cd at 2.90 Å, 2 Tm at 3.16 Å and 2 Cs at 3.82 Å. Te2 has 1 Cd at 2.83 Å, 2 Tm at 3.13 Å and 3 Cs (2 at 3.94 and 1 at 4.02 Å). The shortest Tm–Cd distance is 3.80 Å.", "Formation energy: −1.046 eV per atom, from bcc Cs (space group Im-3m), hcp Tm (space group P6_3/mmc), hcp Cd (space group P6_3/mmc) and trigonal Te (space group P3_121).", "Holding 4f in the core can leave false steps in formation energy against La and Lu, which keep it in the valence. We haven't measured them in rVV10. A frozen 4f shell overstates the lanthanides' contraction. In our r²SCAN tests against measured cells, insulators' volumes were typically 2% too large with Pr or Nd and 1 to 2% too small with Dy to Tm, against 0.5% too large with Y, La or Lu. Tm's empty 4f level may really lie below the conduction band, and narrow the gap.", "Magnetism: no moments survive from a start with parallel spins. Tm's 4f moment is left out, since its 4f electrons are held in the core.", "Band gap (rVV10): 1.42 eV, direct, at Γ. Spin–orbit coupling, which is left out, may narrow this gap. In our tests on 257 tellurides, pooled over methods from PBE and r²SCAN to hybrids and G₀W₀, it took 0.2 eV off the gap in the median, and up to 0.6."]}, "run_times": {"this_calculation": ["VASP, rVV10 single point (12 atoms, 12 k-points, spin-polarised, light settings): 44 s on 16 vCPUs (AMD EPYC).", "The learned potential PET-OMat, finite-difference Hessian to precondition DFT's relaxation, 2 runs (12 atoms): 9 to 10 s each on 4 vCPUs (AMD EPYC).", "VASP, rVV10 relaxation, 2 runs (12 atoms): 4.7 min (12 k-points, 6 steps) and 5.8 min (81 k-points, 3 steps) on 16 vCPUs.", "VASP, rVV10 single point with band energies (12 atoms, 24 k-points, bands at 56 k-points): 3.0 min on 16 vCPUs (AMD EPYC).", "Together these used 3.8 vCPU-hours."]}}